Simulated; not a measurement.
{"formula": "LaY2In9", "space_group": "P4/mmm", "property": "Bader charges", "method": {"name": "r²SCAN, with Bader's analysis of the density", "program": "our DFT code", "known_error": "In our tests on over 100 crystals, our DFT code's and VASP's mean charges of an element differed by 0.01 e in the median, and by about 0.3 e at most, in perchlorates, where our DFT code's match a calculation with all the electrons."}, "notes": ["Sites are numbered by element in the order of the structure's list, and are given only where an element's atoms differ by 0.05 e or more.", "A Bader charge is not an oxidation state: in a salt it's usually smaller, and in an alloy it also counts how the atoms share the space.", "Our own script averages the atoms' charges, and gives any maximum of the density on a bond between two like atoms of a non-metal or metalloid to those atoms.", "Electrons between the atoms, as in an electride, count as an atom's unless the density has a maximum there."], "structure": {"cell": {"a": 4.67, "c": 13.976}, "sites": [["La", "1a", 0, 0, 0], ["Y", "2g", 0, 0, 0.3379], ["In", "1c", 0.5, 0.5, 0], ["In", "2e", 0, 0.5, 0.5], ["In", "2h", 0.5, 0.5, 0.3353], ["In", "4i", 0, 0.5, 0.1734]], "relaxed_in": "r²SCAN", "starting_structure": "a calculated one from the Alexandria database"}, "values": {"mean_charges_e": {"La": 1.21, "Y": 1.46, "In": -0.46}, "charges_of_unlike_sites_e": {"In1": -0.39, "In2": -0.51, "In3": -0.48, "In4": -0.44}, "mean_basin_volumes_Å3": {"La": 23.4, "Y": 17.5, "In": 27.4}}, "ground_state": {"method": "r²SCAN", "program": "our DFT code", "energy_above_hull_meV_per_atom": 2, "magnetic_order": "none"}, "run_times": {"this_property": ["Our DFT code, r²SCAN single point with Bader charges (12 atoms, 288 k-points): 40 s on 4 vCPUs (AMD EPYC)."]}}